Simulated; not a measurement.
{"material": "amorphous Si₂₆As₂₁Se₅₃", "family": "selector and phase-change alloys", "design": {"base": "Se", "second": "Si", "second_percent": 26, "third": "As", "third_percent": 21, "fourth": null, "fourth_percent": 0}, "nominal_atomic_percent": {"As": 21.0, "Se": 53.0, "Si": 26.0}, "method": "One cell of this glass, which learned potentials quenched from the melt and DFT then relaxed. One cell's values scatter about the glass's. The melts were cooled under a load, which was chosen to bring six trial glasses near their measured densities. So fast a quench leaves more disorder than a real glass has, and the composition may really crystallise or unmix. VASP then calculated the cells in r²SCAN+rVV10 at one k-point, without spin. A cell counts as relaxed if no force is over 0.15 eV/Å. A learned potential proposes how the ions follow a strain or a field, and directions in which it slides are pinned. That can leave one cell's modulus a fifth too high. The moduli are Voigt's averages, an upper bound. Neighbours are counted within 0.4 Å of the sum of their covalent radii but not across four-membered rings, and their means are over the atoms. The mean bond length averages each kind of bond's median. The formation energy is from the elements' crystals and molecules, whose runs had their own cutoff and k-meshes, with no correction. The electrons' responses are plain r²SCAN's. The spectrum is of independent electrons on a finer mesh, with the empty bands raised by HSE06's shift. Tauc's line is fitted where α is 100,000 to 400,000 per cm. The index is at 1550 nm, from that spectrum alone. The index leaves out the defects' absorption, below the Tauc gap or under 0.25 eV in r²SCAN. A nearly gapless cell's index can be a fifth from the others'.", "check_against_measurements": {"summary": "Against measurements on chalcogenide films and glasses, this method's mean error, and its root-mean-square error in a change, were: density 3% low and 4% (32 cases, and 1 with no value); Young's modulus 14% low and 20% (32 cases); index 7% high and 11% (18 cases); dielectric constant κ 4% high and 24% (8 cases, and 2 with no value); Tauc gap 22% low and 29% (27 cases). Over amorphous materials of all sorts, they were 1% high and 2% for 50 bond lengths, and 1% high and 13% for 53 coordination numbers. Between like materials the Tauc gap did no better than predicting no change. There were too few cases to judge dielectric constant κ. No formation energy or thermal conductivity was compared.", "properties": {"density": {"bar": "met", "least_change_taken_as_resolved": "10%"}, "Young's modulus": {"bar": "missed, with an error in a change of 20%, against a bar of 13% and 44% for predicting no change", "least_change_taken_as_resolved": "22%"}, "refractive index": {"bar": "missed, with an error in a change of 11%, against a bar of 3.5% and 22% for predicting no change", "least_change_taken_as_resolved": "13%"}, "mean bond length": {"bar": "missed, with an error in a change of 2.7% among films, against a bar of 2% and 22% for predicting no change", "least_change_taken_as_resolved": "4%"}, "mean coordination number": {"bar": "missed, with an error in a change of 13% (15% among films), against a bar of 10% and 69% for predicting no change", "least_change_taken_as_resolved": "17%"}}, "failed": {"Tauc gap, between like materials": "an error in a change of 29%, against a bar of 9% and 24% for predicting no change"}}, "atoms_in_the_cell": {"As": 20, "Se": 51, "Si": 25}, "density_g_per_cm3": 3.76, "youngs_modulus_gpa": 19.096, "mean_coordination": 2.729, "mean_bond_length_angstrom": 2.343, "formation_energy_ev_per_atom": -0.27, "static_dielectric_constant": 7.907, "refractive_index": 2.471, "tauc_gap_ev": 1.975, "bulk_modulus_gpa": 15.327, "shear_modulus_gpa": 7.388, "electronic_dielectric_constant": 6.135, "hse06_gap_between_levels_at_gamma_ev": 0.806, "failures": [], "structure_from_the_learned_potential": {"cubic_cell_side_angstrom": 13.931, "positions_angstrom": {"As": [[5.624, 2.983, 8.635], [2.117, 8.393, 4.518], [0.626, 12.527, 6.87], [7.462, 9.768, 13.085], [9.293, 9.618, 9.63], [10.328, 13.605, 11.542], [6.148, 13.538, 5.266], [13.133, 1.791, 11.377], [3.952, 0.378, 6.109], [1.651, 1.385, 11.944], [13.437, 13.834, 9.744], [1.213, 12.992, 11.289], [7.573, 11.022, 10.902], [5.547, 9.574, 10.447], [3.105, 12.52, 9.792], [4.221, 11.305, 11.662], [1.211, 0.655, 8.093], [12.006, 0.545, 13.162], [7.612, 8.857, 2.905], [6.862, 10.776, 1.426]], "Se": [[7.028, 13.61, 8.906], [1.666, 0.423, 0.254], [0.342, 5.859, 6.614], [1.603, 12.789, 3.26], [9.701, 0.397, 6.436], [4.03, 7.102, 3.837], [11.629, 11.536, 11.891], [8.812, 2.534, 10.818], [0.27, 4.514, 12.621], [8.502, 1.447, 2.87], [11.016, 8.128, 2.668], [7.534, 6.922, 1.484], [5.531, 3.225, 3.897], [10.772, 4.58, 3.837], [10.781, 5.686, 0.166], [0.033, 2.096, 6.554], [5.521, 10.107, 5.269], [7.89, 9.309, 7.697], [8.565, 13.592, 13.204], [1.448, 9.135, 2.319], [1.682, 3.777, 9.498], [8.359, 5.9, 9.555], [2.324, 10.325, 12.788], [7.463, 2.966, 7.105], [11.922, 0.345, 3.671], [4.559, 10.154, 1.556], [3.771, 3.559, 0.347], [2.963, 9.458, 7.696], [1.977, 2.33, 3.18], [10.823, 2.49, 0.008], [13.554, 8.116, 13.164], [5.008, 0.158, 1.807], [7.914, 6.199, 5.66], [9.452, 11.763, 3.642], [3.284, 4.122, 6.23], [5.942, 8.103, 12.361], [9.724, 9.1, 13.268], [5.259, 6.634, 8.171], [11.257, 7.566, 6.581], [13.822, 9.997, 9.523], [10.428, 11.431, 8.389], [5.341, 1.111, 11.823], [10.821, 4.155, 7.278], [12.817, 10.616, 4.774], [7.352, 3.281, 0.239], [12.378, 6.068, 9.979], [5.032, 5.015, 11.546], [13.9, 5.51, 2.246], [12.715, 11.474, 1.386], [2.768, 6.819, 0.121], [2.091, 7.251, 10.387]], "Si": [[0.561, 6.253, 0.169], [11.691, 12.024, 3.346], [1.818, 8.162, 12.464], [0.303, 10.929, 3.004], [3.278, 10.279, 5.574], [3.593, 2.388, 4.777], [3.257, 1.607, 1.406], [1.661, 11.124, 8.519], [1.253, 3.895, 7.237], [9.726, 0.051, 4.195], [8.813, 1.94, 13.05], [5.488, 3.147, 12.841], [12.278, 5.85, 7.705], [9.658, 7.481, 0.94], [6.201, 5.073, 9.567], [10.159, 5.734, 5.756], [2.482, 12.517, 5.361], [7.483, 0.724, 6.885], [5.303, 8.924, 3.348], [0.589, 5.505, 10.566], [12.254, 11.648, 9.729], [11.66, 5.985, 2.268], [6.81, 1.607, 10.128], [6.306, 1.144, 3.472], [7.483, 7.055, 7.779]]}}, "structure_relaxed_by_dft": {"cubic_cell_side_angstrom": 14.011, "positions_angstrom": {"As": [[5.605, 3.056, 8.737], [2.012, 8.444, 4.576], [0.607, 12.619, 6.908], [7.255, 10.43, 13.662], [9.233, 9.795, 9.665], [10.454, 13.71, 11.628], [6.159, 13.515, 5.222], [13.293, 1.798, 11.344], [3.972, 0.276, 6.068], [1.717, 1.346, 11.981], [13.574, 13.868, 9.796], [1.267, 12.997, 11.354], [7.518, 11.103, 10.746], [5.746, 9.422, 10.741], [3.12, 12.471, 9.797], [4.343, 11.281, 11.636], [1.286, 0.631, 8.147], [12.106, 0.685, 13.22], [7.565, 8.768, 3.374], [6.844, 10.835, 2.108]], "Se": [[6.994, 13.732, 8.849], [1.659, 0.465, 0.225], [0.453, 5.782, 6.471], [1.616, 12.806, 3.268], [9.646, 0.555, 6.377], [3.91, 7.079, 4.063], [11.731, 11.664, 12.015], [8.891, 2.528, 10.804], [0.207, 4.6, 12.538], [8.508, 1.207, 2.722], [11.079, 8.161, 2.806], [7.573, 7.052, 1.697], [5.583, 3.083, 3.801], [10.778, 4.532, 3.658], [10.664, 6.059, 0.043], [0.135, 2.08, 6.601], [5.461, 9.991, 5.705], [8.323, 9.135, 7.457], [8.671, 13.744, 13.268], [1.392, 9.099, 2.315], [1.836, 3.886, 9.495], [8.477, 5.854, 9.516], [2.522, 10.372, 12.962], [7.296, 3.028, 7.04], [11.941, 0.333, 3.708], [4.47, 10.248, 2.059], [3.798, 3.559, 0.251], [2.701, 9.395, 7.739], [2.029, 2.298, 3.138], [10.902, 2.687, 13.86], [13.63, 8.2, 13.184], [5.008, 0.083, 1.683], [8.018, 6.07, 5.607], [9.607, 11.707, 3.837], [3.433, 4.015, 6.243], [6.086, 8.454, 12.985], [9.569, 9.74, 13.874], [5.407, 6.68, 8.138], [11.456, 7.485, 6.332], [13.818, 10.067, 9.633], [10.429, 11.688, 8.518], [5.388, 1.19, 11.808], [10.984, 4.121, 7.171], [12.991, 10.65, 4.843], [7.402, 3.298, 0.197], [12.574, 6.154, 9.799], [5.23, 5.191, 11.65], [13.805, 5.44, 2.058], [12.767, 11.527, 1.454], [2.719, 6.832, 0.135], [2.183, 7.359, 10.49]], "Si": [[0.505, 6.29, 0.058], [11.813, 12.071, 3.462], [1.843, 8.263, 12.577], [0.321, 10.934, 3.006], [3.222, 10.28, 5.683], [3.647, 2.302, 4.741], [3.314, 1.612, 1.343], [1.551, 11.152, 8.574], [1.384, 3.882, 7.237], [9.742, 13.981, 4.195], [8.88, 2.012, 13.053], [5.558, 3.225, 12.836], [12.454, 5.821, 7.54], [9.607, 7.823, 1.06], [6.291, 5.141, 9.602], [10.269, 5.665, 5.617], [2.457, 12.512, 5.372], [7.41, 0.775, 6.84], [5.246, 8.904, 3.698], [0.675, 5.608, 10.517], [12.263, 11.731, 9.81], [11.592, 6.053, 2.141], [6.867, 1.64, 10.104], [6.318, 0.982, 3.376], [7.651, 7.012, 7.714]]}}, "run_times": ["melt and quench on a learned NEP in LAMMPS, and an anneal on PET-MAD-S 1.6, 6 runs (96 to 104 atoms): 1,227 to 1,507 s each on 4 vCPUs (AMD EPYC).", "r²SCAN+rVV10 relaxation in VASP, 6 runs (96 to 104 atoms): 753 to 5,058 s each on 16 vCPUs (AMD EPYC, Intel Xeon).", "r²SCAN response to a field in VASP, 4 runs (96 to 104 atoms): 2,125 to 3,595 s each on 16 vCPUs (AMD EPYC, Intel Xeon).", "r²SCAN+rVV10 force constants in VASP, 4 runs (96 to 104 atoms): 484 to 953 s each on 16 vCPUs (AMD EPYC).", "r²SCAN+rVV10 elastic constants in VASP, 5 runs (96 to 104 atoms): 740 to 1,701 s each on 16 vCPUs (AMD EPYC).", "HSE06 levels in VASP, 4 runs (96 to 104 atoms): 147 to 1,321 s each on 16 vCPUs (AMD EPYC, Intel Xeon).", "r²SCAN optical spectrum in VASP, 4 runs (96 to 104 atoms): 555 to 861 s each on 16 vCPUs (AMD EPYC).", "r²SCAN+rVV10 elastic constants in VASP, with no result: 1,174 s on 16 vCPUs (AMD EPYC)."]}